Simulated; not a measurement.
{"formula": "Zn2GeO4", "space_group": "P4_122", "property": "elastic stiffness", "method": {"name": "r²SCAN, from the stresses under strains of about 1% with the atoms relaxed, at 0 K", "program": "dft", "known_error": "In our tests of r²SCAN on semiconductors and insulators without moments, the bulk modulus was typically 6% from the measured one (167 crystals), and the shear modulus 4%, mostly too high (57)."}, "notes": ["The constants are the independent ones, in Voigt's notation, with x along a and y in the plane of a and b.", "The first three moduli are a polycrystal's, as Hill's means of Reuss's and Voigt's bounds, and they give the sound speeds and the Debye temperature. The hydrostatic bulk modulus is a single crystal's, in the limit of zero pressure. The minimum conductivity is Cahill's estimate of what vibrations alone would carry in the same solid fully disordered, at high temperature, and isn't the crystal's.", "An elastically stable crystal can still have unstable vibrations.", "The remaining notes are on the crystal's structure and ground state.", "The gap of an oxide of Zn, Cd, In or tetravalent Sn in r²SCAN is often half the real one."], "values": {"bulk_modulus_GPa": 187, "shear_modulus_GPa": 77.8, "young_modulus_GPa": 205, "poisson_ratio": 0.32, "elastically_stable": true, "elastic_constants_GPa": {"C11": 317, "C12": 104, "C13": 152, "C33": 238, "C44": 105, "C66": 50.5}, "density_g_per_cm3": 6.11, "hydrostatic_bulk_modulus_GPa": 187, "bulk_modulus_bounds_GPa": [187, 188], "shear_modulus_bounds_GPa": [72.4, 83.2], "universal_anisotropy_index": 0.75, "bulk_over_shear_modulus": 2.41, "young_moduli_along_x_y_z_GPa": [220, 220, 128], "linear_compressibilities_along_x_y_z_per_TPa": [1.59, 1.59, 2.16], "longitudinal_sound_speed_km_per_s": 6.9, "transverse_sound_speed_km_per_s": 3.57, "mean_sound_speed_km_per_s": 4.0, "debye_temperature_K": 545, "minimum_lattice_thermal_conductivity_W_per_m_K": 1.6}, "measured": ["Measured on Zn2GeO4 (R-3): bulk modulus 117.8 GPa (powder, 295 K, synchrotron X-ray diffraction in a diamond anvil cell).", "Measured on Zn2GeO4 (hexagonal, R-3): density 4.82 g/cm³.", "Measured on Zn2GeO4 (R-3): density 4.823 g/cm³."], "structure": {"cell": {"a": 5.935, "c": 8.256}, "sites": [["Zn", "4a", 0, 0.2427, 0], ["Zn", "4c", 0.2513, 0.2513, 0.375], ["Ge", "4b", 0.5, 0.2476, 0], ["O", "8d", 0.0326, 0.271, 0.7466], ["O", "8d", 0.2707, 0.4816, 0.9805]], "relaxed_in": "r²SCAN", "starting_structure": "a calculated one from the Open Quantum Materials Database"}, "ground_state": {"method": "r²SCAN", "program": "dft", "energy_above_hull_meV_per_atom": 0, "magnetic_order": "none"}, "run_times": {"this_property": ["r²SCAN relaxation in a fixed cell for the elastic constants, 5 runs (28 atoms, 64 k-points): from 8 s (1 step) to 41 s (4 steps) on 16 vCPUs (AMD EPYC), summing to 2.4 min."]}}